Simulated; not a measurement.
{"formula": "CaNi4Sn", "space_group": "F-43m", "property": "Bader charges", "method": {"name": "r²SCAN, with Bader's analysis of the density", "program": "our DFT code", "known_error": "In our tests on over 100 crystals, our DFT code's and VASP's mean charges of an element differed by 0.01 e in the median, and by about 0.3 e at most, in perchlorates, where our DFT code's match a calculation with all the electrons."}, "notes": ["A Bader charge is not an oxidation state: in a salt it's usually smaller, and in an alloy it also counts how the atoms share the space.", "Our own script averages the atoms' charges, and gives any maximum of the density on a bond between two like atoms of a non-metal or metalloid to those atoms.", "Electrons between the atoms, as in an electride, count as an atom's unless the density has a maximum there.", "The values leave out spin–orbit coupling."], "structure": {"cell": {"a": 6.976}, "sites": [["Ca", "4a", 0, 0, 0], ["Ni", "16e", 0.6239, 0.6239, 0.6239], ["Sn", "4c", 0.25, 0.25, 0.25]], "relaxed_in": "r²SCAN", "starting_structure": "a calculated one from the Alexandria database"}, "values": {"mean_charges_e": {"Ca": 1.25, "Ni": -0.36, "Sn": 0.18}, "mean_basin_volumes_Å3": {"Ca": 11.3, "Ni": 13.5, "Sn": 19.6}}, "ground_state": {"method": "r²SCAN", "program": "our DFT code", "energy_above_hull_meV_per_atom": 97, "magnetic_order": "none"}, "run_times": {"this_property": ["Our DFT code, r²SCAN single point with Bader charges (6 atoms, 1,024 k-points): 13 s on 4 vCPUs (AMD EPYC)."]}}